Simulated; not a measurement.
{"formula": "La5O4(SeO3)2Cl3", "space_group": "C2/m", "property": "Bader charges", "method": {"name": "r²SCAN, with Bader's analysis of the density", "program": "our DFT code", "known_error": "In our tests on over 100 crystals, our DFT code's and VASP's mean charges of an element differed by 0.01 e in the median, and by about 0.3 e at most, in perchlorates, where our DFT code's match a calculation with all the electrons."}, "notes": ["Sites are numbered by element in the order of the structure's list, and are given only where an element's atoms differ by 0.05 e or more.", "A Bader charge is not an oxidation state: in a salt it's usually smaller, and in an alloy it also counts how the atoms share the space.", "Our own script averages the atoms' charges, and gives any maximum of the density on a bond between two like atoms of a non-metal or metalloid to those atoms.", "The remaining notes are on the crystal's structure and ground state.", "The gap in r²SCAN is typically 20 to 30% too narrow, by our tests."], "values": {"mean_charges_e": {"La": 2.18, "Se": 2.11, "Cl": -0.78, "O": -1.28}, "charges_of_unlike_sites_e": {"O1": -1.22, "O2": -1.23, "O3": -1.35}, "mean_basin_volumes_Å3": {"La": 19.0, "Se": 15.7, "Cl": 33.4, "O": 14.4}}, "structure": {"cell": {"a": 13.021, "b": 5.659, "c": 10.067, "beta": 92.34}, "sites": [["La", "2a", 0, 0, 0], ["La", "4i", 0.2927, 0, 0.1105], ["La", "4i", 0.388, 0, 0.7535], ["Se", "4i", 0.0807, 0, 0.6876], ["Cl", "2d", 0, 0.5, 0.5], ["Cl", "4i", 0.1735, 0, 0.3621], ["O", "4i", 0.206, 0, 0.7339], ["O", "8j", 0.0442, 0.2317, 0.7881], ["O", "8j", 0.1473, 0.2548, 0.0612]], "relaxed_in": "r²SCAN", "starting_structure": "a calculated one from the Open Quantum Materials Database"}, "ground_state": {"method": "r²SCAN", "program": "our DFT code", "energy_above_hull_meV_per_atom": 13, "magnetic_order": "none"}, "run_times": {"this_property": ["Our DFT code, r²SCAN single point with Bader charges (20 atoms, 108 k-points): 19 s on 16 vCPUs (Intel Xeon)."]}}